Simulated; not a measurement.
{"formula": "Ba3Al3P5", "space_group": "R-3c", "property": "Bader charges", "method": {"name": "r²SCAN+rVV10, with Bader's analysis of the density", "program": "our DFT code", "known_error": "In our tests on over 100 crystals, our DFT code's and VASP's mean charges of an element differed by 0.01 e in the median, and by about 0.3 e at most, in perchlorates, where our DFT code's match a calculation with all the electrons."}, "notes": ["Sites are numbered by element in the order of the structure's list, and are given only where an element's atoms differ by 0.05 e or more.", "A Bader charge is not an oxidation state: in a salt it's usually smaller, and in an alloy it also counts how the atoms share the space.", "Our own script averages the atoms' charges, and gives any maximum of the density on a bond between two like atoms of a non-metal or metalloid to those atoms.", "The remaining notes are on the crystal's structure and ground state.", "The gap in r²SCAN+rVV10 is typically 20 to 30% too narrow, by our tests."], "values": {"mean_charges_e": {"Ba": 1.4, "Al": 2.13, "P": -2.12}, "charges_of_unlike_sites_e": {"Ba1": 1.38, "Ba2": 1.44, "Ba3": 1.4, "P1": -2.09, "P2": -2.09, "P3": -2.17}, "mean_basin_volumes_Å3": {"Ba": 28.5, "Al": 6.4, "P": 38.2}}, "structure": {"cell": {"a": 14.593, "c": 29.032}, "sites": [["Ba", "6a", 0, 0, 0.25], ["Ba", "12c", 0, 0, 0.1006], ["Ba", "36f", 0.0231, 0.473, 0.3262], ["Al", "18e", 0.2704, 0, 0.25], ["Al", "36f", 0.0311, 0.4763, 0.0485], ["P", "18e", 0.6347, 0, 0.25], ["P", "36f", 0.0416, 0.2269, 0.9303], ["P", "36f", 0.0634, 0.2018, 0.3116]], "relaxed_in": "r²SCAN+rVV10", "starting_structure": "a measured one from the Crystallography Open Database"}, "ground_state": {"method": "r²SCAN+rVV10", "program": "our DFT code", "energy_above_hull_meV_per_atom": 0, "magnetic_order": "none"}, "run_times": {"this_property": ["Our DFT code, r²SCAN+rVV10 single point with Bader charges (66 atoms, 3×3×3 k-mesh): 58 s on 16 vCPUs (AMD EPYC)."]}}